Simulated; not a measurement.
{"formula": "TiMnPt2", "space_group": "P4/mmm", "property": "magnetic ground state among collinear orders", "method": {"name": "r²SCAN", "program": "dft", "known_error": "On metals of V to Ni other than oxides and halides in our tests, it told rightly whether a magnet has a net moment or is an antiferromagnet in 82 of 96, made strong magnets' net moments 14% too large on average, and gave moments to 13 of 22 that have no magnetic order."}, "notes": ["The moments are spins alone, and a site's is that within a sphere whose radius is about 0.4 of its atom's shortest bond.", "The values with spin–orbit coupling rest on a further run, with no atom moved and the spins started along c. All the others leave it out.", "Moments that are too large can reverse the polarisation's sign, as they do in iron.", "In our tests r²SCAN made most magnetic metals' net moments too large, a few by over half. A weak moment can be several times too large, and even a large one may not be real."], "caution": "Some of these results are doubtful; see the notes after them.", "structure": {"cell": {"a": 3.949, "c": 3.798}, "sites": [["Ti", "1a", 0, 0, 0], ["Mn", "1c", 0.5, 0.5, 0], ["Pt", "2e", 0, 0.5, 0.5]], "relaxed_in": "r²SCAN", "starting_structure": "a calculated one from the Open Quantum Materials Database"}, "values": {"magnetic_order": "ferrimagnetic", "kind_of_order_is_decided_in_this_method": true, "net_moment_μB_per_formula_unit": 2.91, "magnetisation_T": 0.57, "site_moments_μB": {"Ti": -0.79, "Mn": 3.65, "Pt": 0.13}, "spin_polarisation_at_fermi_level_percent": -93, "with_spin_orbit": {"sizes_of_spin_moments_μB": {"Ti": 0.78, "Mn": 3.63}, "net_spin_moment_μB_per_formula_unit": 2.9}, "without_it_on_the_same_k_points": {"sizes_of_spin_moments_μB": {"Ti": 0.8, "Mn": 3.64}, "net_spin_moment_μB_per_formula_unit": 2.89}, "list_of_orders": [{"order": "parallel spins on Mn with Ti opposed", "energy_meV_per_magnetic_atom": 0}, {"order": "spins opposed in half of the Mn–Mn pairs at 3.80 Å and none at 3.95 Å", "energy_meV_per_magnetic_atom": 96}, {"order": "spins opposed in none of the Mn–Mn pairs at 3.80 Å and all at 3.95 Å", "energy_meV_per_magnetic_atom": 178}, {"order": "spins opposed in all of the Mn–Mn pairs at 3.80 Å and none at 3.95 Å", "energy_meV_per_magnetic_atom": 188}]}, "ground_state": {"method": "r²SCAN", "program": "dft", "energy_above_hull_meV_per_atom": 18}, "notes_on_the_results": {"notes": ["By their coarse meshes of k-points, the list's energies can be several meV off.", "The polarisation is averaged over about 0.1 eV, and is negative since it favours the minority spin.", "This is the lowest state found from eight collinear starts. The list's distances and energies, per Mn, are from rougher runs with fewer k-points, on the structure relaxed from parallel spins. With the two compared states relaxed and with the full k-points, the best other state of short period whose large spins aren't parallel lies 173 meV per Mn higher. An order that turns over less often, as with two layers up and two down, lies closer to parallel spins, at +96 meV per Mn in the rougher runs, but isn't counted as the best other state. The list leaves out further states, from +287 up."]}}